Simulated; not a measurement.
{"film": "amorphous In–Ga oxide (In:Ga = 1:1)", "defect": "two H in an oxygen vacancy", "series": "Pairs of H in oxygen vacancies in amorphous In–Ga oxide (In:Ga = 1:1), from site to site", "method": "Plane-wave PAW DFT in our DFT code, at the one k-point (¼, ¼, ¼) and at the film's own fixed lattice. r²SCAN found the structures, with the middle of a smooth cutoff at 330 eV in the searches and then at 540 eV. HSE06, DD-PBE0 and HISS are single points at those structures, at 510 eV. DD-PBE0 has 1/ε∞ = 0.275 of exact exchange, by the film's calculated ε∞, and HISS is a double range-separated hybrid. An even number of electrons was relaxed without spin, and then tested for a lower magnetic state in r²SCAN, but in the hybrids only at saddles with a narrow gap. \"HSE06, relaxed\" is no single point, but has each structure converged again in HSE06. At each charge DFT relaxed starting structures about the site, and for a full shell that stayed there a learned potential proposed more. The lowest form at the site was taken, which needn't be the lowest in the cell. Where hops were searched, it then settled, step by step, into any lower minimum that it reaches with its electrons kept, either over less than 0.2 eV or, if that minimum is no hop away, by a way no higher than its lowest hop. Values are for the settled form unless they say otherwise. At charge 0 only forms with both H on metals were searched, and others may lie lower. At +2, which was searched less widely, the pair is H₂, or one H on metal with a hydroxyl near it. A formation energy has the Fermi level at the conduction edge, counts O from ½O₂ and H from ½H₂ at rest, and has Kumagai and Oba's correction for a charge's images. A level (q/q′) is the Fermi level at which those charges tie. Levels are counted from the same method's conduction edge in the perfect cell, with its atoms at rest, so a negative one is in the gap and a positive one in the band. That edge is at Γ, from a 2×2×2 mesh. Electrons that spread over more than a quarter of the atoms are the band's, and give no value. Atoms' shares and charges, lengths and harmonic wavenumbers are r²SCAN's. A free energy adds the ideal gas and three modes for each atom that comes or goes, and no other change in the film's vibrations or edges. To see whether the glass itself had relaxed, each full shell's form was undone, with any missing O put back in the best of up to 25 holes. A form one hop away wasn't, and may include such a gain. It's the end of one of the lowest few hops, and others may end lower. In, Ga and Zn count as bonded to O within 2.65, 2.35 and 2.5 Å, and to H within 2.45, 2.2 and 2.25. A bond to O is broken or made if it passes that by 0.15 Å on both sides. Coordinates are in Å from the O, the vacant site, the H or the middle of two H.", "film's_making": "The film is modelled by 8 cubic, periodic and stoichiometric cells of 180 atoms, with no surface and no hydrogen of their own. A learned potential cooled each from a melt, at 10 K/ps from 1,900 to 700 K, at no pressure. r²SCAN relaxed the cells to zero pressure, though a cube keeps a shear stress of about 1 GPa, and aged them: it put a vacancy (neutral, and +2) or a proton at each O, or a hydride beside each metal atom, relaxed, undid that and relaxed again, and kept any form that was over 0.04 eV lower with no O–O or metal–metal bond. A wider search can still find lower ones. A sputtered or ALD film isn't made so, and its structure may differ.", "known_errors": "At 34 sites r²SCAN's search was repeated with twice the effort and another seed. Of their 60 forms, 49 kept their energy within 0.05 eV. Seven came out lower, by up to 0.4 eV (about 30% of r²SCAN's gap), and four higher, by up to 0.75. Forms in five compositions were relaxed again in cells eight times as large, in r²SCAN at the lower cutoff and with no new search. Some bare vacancies then gave their electrons to the band, and fell by 0.4 to 1.5 eV (30% of r²SCAN's gap or more), so the small cell can hold forms that a film wouldn't. They were all three neutral ones whose filled level lay within 0.3 eV of the conduction edge, three of 13 from there to 0.7, and seven of nine at +1 within 0.6, but none of 13 deeper forms. With electrons kept at the defect, 39 levels moved by 0.05 eV (root mean square; 4% of that gap), and 81 formation energies by 0.06, but 20 others, in which more than five atoms move over 0.5 Å, by 0.18 (15%). At the same structures, 16 r²SCAN levels differed in VASP by 0.04 eV, and 40 formation energies by 0.07 (root mean squares; 3 and 5% of the gap). From each method's conduction edge, 29 levels lay on average 0.57 eV higher in r²SCAN than in the RPA with G₀W₀'s edge, and 0.40 higher in HSE06 (19 and 14% of G₀W₀'s gap). DD-PBE0's and HISS's differed from the RPA's by 2 and 5% of it (root mean squares), though their gaps are 17% wider.", "lab_check": "We found no measured thermodynamic level or formation energy of this defect in an amorphous film, so those and their trends with composition are unchecked. HSE06's gap of amorphous InGaZnO₄ is 21% under measured ones, and DD-PBE0's and HISS's are 8 to 9% over.", "cell": {"atoms": "In36 Ga36 O108", "side_Å": 13.14, "film's_density_g/cm³": 6.02}, "site": "cell 1, site 140 (InGa2), an O that was chosen at random, apart from its cell's others", "that_O_in_the_perfect_film": {"its_metals_(and_how_many_O_each_has)": "Ga at 1.84 Å (4 O), Ga at 1.86 Å (4 O), In at 2.08 Å (6 O)", "Bader_charge_e": -1.32, "electron's_potential_energy_over_the_mean_at_O_eV": -0.05}, "cell's_gap_eV": {"r²SCAN": 1.6, "HSE06": 2.63, "DD-PBE0": 3.58, "HISS": 3.61, "HSE06, relaxed": 2.66}, "calculated_static_permittivity_in_the_correction": 12.9, "charges": [{"charge": "+2", "starting_structures": "31, of which 1 went to another place or bonding", "hydrogen_is": "one H on metal and a hydroxyl", "hydrogen": [{"nearest_O_Å": 2.493, "its_metals": "Ga at 1.58 Å (3 O), In at 2.01 Å (5 O)", "other_H_Å": 3.019, "Bader_charge_e": -0.43}, {"nearest_O_Å": 0.98, "next_O_Å": 1.8, "between_those_O_Å": 2.6, "nearest_O's_metals": "Ga at 1.89 Å (3 O), In at 2.16 Å (7 O)", "other_H_Å": 3.019, "Bader_charge_e": 0.61}], "from_the_chosen_site_Å": 1.65, "film's_change": {"furthest_move": "Ga by 0.89 Å", "move_over_0.5_Å": "1 Ga and 1 O", "bonds_broken": "2 In–O", "bonds_made": "1 Ga–O"}, "atoms_within_3.5_Å_xyz": "Ga -0.20 -0.83 -0.99; H -1.17 0.40 -0.86; H 1.17 -0.40 0.86; O 1.39 -0.85 0.02; O -1.34 -0.17 1.59; O 1.33 1.49 -1.35; O -0.86 -2.36 -0.24; In -0.72 2.31 -1.28; O 0.11 -1.18 -2.79; O 1.59 -0.65 2.60; Ga -2.20 1.45 1.70; Ga -2.07 -1.95 1.37; O -1.37 2.78 0.70; Ga -0.26 -0.40 3.18; In 3.13 0.15 -0.78; O 0.22 1.55 2.87", "H's_wavenumbers_cm⁻¹": [3448, 1852, 1041, 970, 743, 682], "formation_energy_eV": {"r²SCAN": 2.47, "HSE06": 2.63, "DD-PBE0": 3.44, "HISS": 3.56, "HSE06, relaxed": 2.71}, "of_which_the_images'_correction_in_r²SCAN_eV": 0.37, "to_add_for_a_free_energy_eV": {"for its H, against 0.05 bar of H₂": {"100 °C": 0.77}, "note": "Those two gases can't be in equilibrium together. In H₂, water sets a far lower potential for O, which wasn't calculated."}}, {"charge": "+1", "starting_structures": "2, of which 1 gave electrons to the conduction band", "hydrogen_is": "H₂", "hydrogen": [{"nearest_O_Å": 2.695, "its_metals": "In at 2.44 Å (5 O)", "other_H_Å": 0.76, "Bader_charge_e": -0.13}, {"nearest_O_Å": 2.082, "other_H_Å": 0.76, "Bader_charge_e": 0.08}], "trapped_electrons": {"of_the_highest_filled_level": "Ga with 3 O has 24% (and gains 0.39 e), In with 5 O has 10% (and gains 0.23 e)", "closest_of_those_metals": "Ga–In at 3.14 Å, against 3.28 in the perfect film"}, "from_the_chosen_site_Å": 1.66, "film's_change": {"furthest_move": "O by 1.17 Å", "move_over_0.5_Å": "8 O, 1 Ga and 2 In", "bonds_broken": "6 In–O and 3 Ga–O", "bonds_made": "3 In–O and 1 Ga–O"}, "trapped_electrons'_Kohn–Sham_level_eV": {"r²SCAN": -0.26, "HSE06": -0.72, "DD-PBE0": -1.54, "HISS": -1.25, "HSE06, relaxed": -0.84}, "formation_energy_eV": {"r²SCAN": 4.76, "HSE06": 4.75, "DD-PBE0": 5.15, "HISS": 5.23, "HSE06, relaxed": 4.81}, "of_which_the_images'_correction_in_r²SCAN_eV": 0.09}, {"charge": "0", "starting_structures": "39", "hydrogen_is": "two H on metals", "hydrogen": [{"nearest_O_Å": 2.497, "its_metals": "Ga at 1.60 Å (3 O), In at 1.97 Å (5 O)", "other_H_Å": 2.34, "Bader_charge_e": -0.44}, {"nearest_O_Å": 2.467, "its_metals": "Ga at 1.68 Å (4 O)", "other_H_Å": 2.34, "Bader_charge_e": -0.5}], "from_the_chosen_site_Å": 0.91, "film's_change": {"furthest_move": "O by 1.32 Å", "move_over_0.5_Å": "8 O, 1 Ga and 2 In", "bonds_broken": "6 In–O and 3 Ga–O", "bonds_made": "4 In–O and 1 Ga–O"}, "H's_wavenumbers_cm⁻¹": [1775, 1429, 1023, 841, 706, 673], "formation_energy_eV": {"r²SCAN": 4.25, "HSE06": 3.98, "DD-PBE0": 3.96, "HISS": 4.0, "HSE06, relaxed": 4.0}, "a_lower_form_one_hop_away": {"hop": "H moves among the metals", "barrier_in_r²SCAN_eV": 0.76, "formation_energy_eV": {"r²SCAN": 3.93, "HSE06": 3.84, "DD-PBE0": 3.86, "HISS": 4.04, "HSE06, relaxed": 3.84}}, "to_add_for_a_free_energy_eV": {"note": "Those two gases can't be in equilibrium together. In H₂, water sets a far lower potential for O, which wasn't calculated."}}], "level_(+2/0)_from_the_conduction_edge_eV": {"r²SCAN": 0.89, "HSE06": 0.68, "DD-PBE0": 0.26, "HISS": 0.22, "HSE06, relaxed": 0.64}, "that_level_with_the_lower_forms_one_hop_away_eV": {"r²SCAN": 0.73, "HSE06": 0.61, "DD-PBE0": 0.21, "HISS": 0.24, "HSE06, relaxed": 0.56}, "stable_charge_at_the_conduction_edge,_before_any_hop": {"r²SCAN": "+2", "HSE06": "+2", "DD-PBE0": "+2", "HISS": "+2", "HSE06, relaxed": "+2"}, "those_methods_agree_on_it": true, "formation_energy_of_this_site's_vacancy_with_no_H,_before_any_settling_elsewhere,_by_charge_eV": {"+2": {"r²SCAN": 2.71, "HSE06": 2.83, "DD-PBE0": 3.65, "HISS": 3.81, "HSE06, relaxed": 2.9}, "0": {"r²SCAN": 3.79, "HSE06": 3.61, "DD-PBE0": 3.7, "HISS": 4.13, "HSE06, relaxed": 3.61}}, "energy_of_filling_it_from_H₂,_for_each_H,_with_electrons_at_the_conduction_edge_eV": {"from charge 0 to 0": {"r²SCAN": 0.23, "HSE06": 0.19, "DD-PBE0": 0.13, "HISS": -0.07, "HSE06, relaxed": 0.19}, "from charge +2 to 0": {"r²SCAN": 0.77, "HSE06": 0.58, "DD-PBE0": 0.15, "HISS": 0.09, "HSE06, relaxed": 0.55}}, "notes": ["At charge +1, in r²SCAN, the highest filled level lies over the conduction edge or within 0.6 eV of it, so in a larger cell the band may take its electrons.", "At charge 0, the film doesn't go back once the defect is undone, but in r²SCAN stays 0.30 eV over where it began."], "note_on_the_runs": "A run of rough relaxations has up to four, with the time of all and the steps of the longest.", "run_times": ["rough r²SCAN relaxations of a search, in our DFT code, 28 runs (180 to 181 atoms): 94 to 807 s each on 8 vCPUs (AMD EPYC).", "relaxations with a learned potential, and not DFT, 2 runs (181 atoms): 7 s each on one shared H100.", "r²SCAN relaxation and single point, in our DFT code, 4 runs (180 to 181 atoms): 245 to 420 s each on 8 vCPUs (AMD EPYC).", "single points in HSE06, DD-PBE0, HISS, with the search for lower states, in our DFT code, 4 runs (180 to 181 atoms): 38 to 160 s each on one H200.", "HSE06 relaxation and single point, in our DFT code, 4 runs (180 to 181 atoms): 20 to 77 s each on one H200.", "r²SCAN force constants by finite differences, in our DFT code, 3 runs (180 to 181 atoms): 284 to 719 s each on 8 vCPUs (AMD EPYC, Intel Xeon).", "the molecule O₂ in each method, in our DFT code (2 atoms): 256 s on 8 vCPUs (AMD EPYC).", "the molecule H₂ in each method, in our DFT code (2 atoms): 149 s on 8 vCPUs (AMD EPYC).", "rough r²SCAN relaxations of a search, in our DFT code (180 atoms): 9 s on one H200.", "r²SCAN relaxation and single point, in our DFT code (180 atoms): 14 s on one H200.", "single points in r²SCAN, HSE06, DD-PBE0, HISS, with the search for lower states, in our DFT code (180 atoms): 132 s on one H200.", "single points in HSE06, with the search for lower states, in our DFT code (180 atoms): 41 s on one H200."]}